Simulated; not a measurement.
{"formula": "Na2Sc2RhO6", "space_group": "C2/m", "property": "effective masses", "method": {"name": "r²SCAN without spin–orbit coupling or phonons, as the bare bands' conductivity masses, averaged over each edge's carriers at 300 K", "program": "The DFT code and BoltzTraP2 26.3.1"}, "notes": ["A carrier's mass is the harmonic mean over directions.", "The distance to the next band is the least at one k-point, among the states within 0.1 eV of the edge.", "The moments are held in their order, which a real crystal may have lost at 300 K. Another order, even of nearly the same energy, can halve or double a heavy mass.", "Values are capped at 50 mₑ. A heavier mass is only rough, and the interpolation's noise can make it far too light.", "The remaining notes are on the crystal's structure and ground state.", "r²SCAN can choose the wrong magnetic order, or give one to a crystal that really has none."], "caution": "Some of these results are doubtful; see the notes after them.", "structure": {"cell": {"a": 5.388, "b": 9.205, "c": 5.753, "beta": 107.53}, "sites": [["Na", "4g", 0, 0.1612, 0], ["Sc", "4h", 0, 0.3372, 0.5], ["Rh", "2c", 0, 0, 0.5], ["O", "4i", 0.2592, 0, 0.2994], ["O", "8j", 0.2183, 0.1626, 0.6944]], "relaxed_in": "r²SCAN", "starting_structure": "a calculated one from the Alexandria database"}, "values": {"electron_mass_mₑ": 6.9, "electron_masses_by_direction_mₑ": {"along b": 3.5, "along a": 6.7, "normal to the ab plane": "over 50"}, "electron_density_of_states_mass_mₑ": 6.0, "effective_density_of_conduction_states_at_300_K_per_cm3": 3.7e+20, "distance_to_the_next_conduction_band_of_its_spin_eV": 2.16, "hole_mass_mₑ": 5.1, "hole_masses_by_direction_mₑ": {"at 2° from a": 2.6, "along b": 6.0, "at 2° from the normal to the ab plane": 36}, "hole_density_of_states_mass_mₑ": 4.9, "effective_density_of_valence_states_at_300_K_per_cm3": 2.7e+20, "distance_to_the_next_valence_band_of_its_spin_eV": 0.18}, "ground_state": {"method": "r²SCAN", "program": "dft", "energy_above_hull_meV_per_atom": 60, "magnetic_order": "antiferromagnetic", "kind_of_order_is_decided_in_this_method": false}, "notes_on_the_results": {"notes": ["Electrons: 3.46 mₑ along b, 6.74 along a and 3700 normal to the ab plane, with a harmonic mean of 6.86. Their density-of-states mass, with all bands and valleys, is 5.96 mₑ. At the edge's own wavevector, the next band of its spin lies 2.42 eV higher. Among the states within 0.1 eV of the edge, that vertical distance falls to about 2.16 eV.", "The gap of these bands, 0.32 eV, is well under HSE06's, 1.80, but HSE06 can overstate the gaps of such compounds, so either may be the nearer.", "The real crystal may be a metal, without these band edges.", "The magnetic cell is twice as large as the crystal's primitive cell. That folds the bands, so the next band can be the same one, brought from another wavevector.", "The remaining notes are on the crystal's structure and ground state.", "The magnetic order is undecided, since the lowest states are too close to rank with confidence.", "The gap depends on the order: in r²SCAN and on the same k-points, another state, with a net moment of 1.0 μB per formula unit, has a gap that is 0.09 eV narrower.", "Without a U, the gap in r²SCAN of a compound with moments on an open d shell can be several times too narrow.", "The ground state leaves out spin–orbit coupling, which is strong on Rh, and can change or remove the moments, and with them the order and any gap."], "on_the_method": {"known_error": "We have no test on magnets or on bands as narrow as its electrons' and holes', whose masses depend strongly on the functional, and whose real carriers often hop as small polarons."}}, "run_times": {"this_property": ["r²SCAN single point with band energies, 4 runs (22 atoms, 147 k-points, spin-polarised): from 31 s (bands at 65 k-points) to 86 s (bands at 320 k-points) on 16 vCPUs (Intel Xeon), summing to 4.1 min.", "BoltzTraP2, band interpolation and Boltzmann transport (22 atoms, 10 bands, 324 irreducible k-points): 4 s on 4 vCPUs (AMD EPYC).", "Together these used 65 vCPU-minutes."]}}